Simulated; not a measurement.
{"formula": "LaRhO3", "space_group": "Pnma", "property": "lattice thermal conductivity", "of": {"temperature_K": 300}, "method": {"name": "the phonons' Boltzmann equation with three-phonon, four-phonon and isotope scattering, and wave-like tunnelling between branches, on forces from r²SCAN", "program": "The DFT code, phono3py 4.13 and FourPhonon 1.3, with our own scripts for the force constants", "known_error": "In our test of r²SCAN near 300 K on 44 crystals that are bonded in three dimensions, it lay typically 13% above single crystals' measured values and 50% above polycrystals', and one in ten was off by a factor of 2."}, "notes": ["The conductivity is a mean over directions, for the perfect lattice as it is at 0 K, whether or not that survives to this temperature.", "The force constants were fitted to the forces in 70 randomly displaced supercells, with Born charges found by perturbation theory with r²SCAN.", "The strongest bonds set the cubic forces' share, which says little of a loosely held atom.", "The carriers' medians are weighted by the heat that each mode carries, and that of the free path needn't be the product of the other two. These medians follow whichever modes still carry the heat, so more scattering can raise them.", "Branches are counted from the lowest at each wavevector.", "The phonons' mesh has 315 wavevectors, and a listed mode's share of the heat is that of all its equivalent wavevectors together. The modes nearest Γ also stand for the longer waves that the mesh misses, so their shares, and those of the lowest frequencies, depend on the mesh.", "Tunnelling between branches is in the conductivity, and is left out of the shares of the heat and of the medians.", "The grains' walls are taken to scatter every phonon. The values by axis within one grain have the bulk crystal's tunnelling.", "Wavevectors q are in the reciprocal axes of the conventional cell."], "caution": "The crystal's structure or ground state is in some doubt; see the notes after the results.", "values": {"conductivity_W_per_m_K": 6.2, "conductivity_by_axis_W_per_m_K": {"a": 6.2, "b": 5.9, "c": 6.4}, "isotopically_pure_conductivity_W_per_m_K": 6.2, "conductivity_in_100_nm_grains_W_per_m_K": 4.3, "conductivity_by_axis_within_one_100_nm_grain_W_per_m_K": {"a": 4.5, "b": 4.1, "c": 4.3}, "frequency_below_which_heat_is_carried_in_100_nm_grains_cm-1": {"50%": 80, "90%": 225}, "percent_of_heat_by_the_lowest_three_branches_in_100_nm_grains": 51, "lattice_thermal_diffusivity_mm2_per_s": 2.3, "isochoric_heat_capacity_MJ_per_m3_K": 2.66, "heat_carriers": {"median_free_path_nm": 30, "median_speed_km_per_s": 2.8, "median_lifetime_ps": 10, "percent_of_heat_capacity_that_carries_half_the_heat": 0.95}, "frequency_below_which_heat_is_carried_cm-1": {"50%": 66, "90%": 194}, "percent_of_heat_by_frequency_cm-1": {"0 to 50": 33, "50 to 100": 36, "100 to 150": 7, "150 to 200": 14, "200 to 250": 4, "250 to 300": 1, "over 300": 5}, "percent_of_heat_by_branch": {"1": 20, "2": 19, "3": 25, "4": 2, "5": 2, "6": 3, "7 to 60": 28}, "modes_that_carry_the_most_heat": [{"branch": 3, "at": "q = (0, 0, 1/9)", "equivalent_wavevectors": 2, "frequency_cm-1": 38, "speed_km_per_s": 5.5, "lifetime_ps": 61, "percent_of_heat": 5.0}, {"branch": 3, "at": "q = (1/7, 0, 1/9)", "equivalent_wavevectors": 4, "frequency_cm-1": 66, "speed_km_per_s": 5.6, "lifetime_ps": 20, "percent_of_heat": 3.6}, {"branch": 3, "at": "q = (0, 1/5, 0)", "equivalent_wavevectors": 2, "frequency_cm-1": 55, "speed_km_per_s": 6.3, "lifetime_ps": 23, "percent_of_heat": 3.3}, {"branch": 3, "at": "q = (1/7, 1/5, 0)", "equivalent_wavevectors": 4, "frequency_cm-1": 69, "speed_km_per_s": 5.5, "lifetime_ps": 18, "percent_of_heat": 3.3}, {"branch": 3, "at": "q = (1/7, 1/5, 1/9)", "equivalent_wavevectors": 8, "frequency_cm-1": 80, "speed_km_per_s": 5.0, "lifetime_ps": 10, "percent_of_heat": 2.6}, {"branch": 3, "at": "q = (0, 1/5, 1/9)", "equivalent_wavevectors": 4, "frequency_cm-1": 63, "speed_km_per_s": 5.6, "lifetime_ps": 13, "percent_of_heat": 2.4}, {"branch": 3, "at": "q = (1/7, 0, 0)", "equivalent_wavevectors": 2, "frequency_cm-1": 44, "speed_km_per_s": 5.0, "lifetime_ps": 24, "percent_of_heat": 2.2}, {"branch": 1, "at": "q = (0, 1/5, 1/9)", "equivalent_wavevectors": 4, "frequency_cm-1": 34, "speed_km_per_s": 3.0, "lifetime_ps": 39, "percent_of_heat": 2.0}], "heat_capacity_weighted_anharmonic_linewidth_percent_of_frequency": 2.1, "cubic_forces_at_classical_thermal_displacements_percent_of_harmonic": 17, "four_phonon_percent_of_heat_carrying_phonons_scattering": 6, "tunnelling_percent_of_conductivity": 6}, "measured": ["Measured: thermal conductivity 1.5 W/(m K) (GdFeO3 type, polycrystal, 300 K)."], "structure": {"cell": {"a": 5.751, "b": 7.904, "c": 5.516}, "sites": [["La", "4c", 0.0616, 0.25, 0.4843], ["Rh", "4a", 0, 0, 0], ["O", "4c", 0.4759, 0.25, 0.5966], ["O", "8d", 0.2004, 0.5493, 0.6951]], "relaxed_in": "r²SCAN", "starting_structure": "a measured one from the Crystallography Open Database"}, "ground_state": {"method": "r²SCAN", "program": "dft", "energy_above_hull_meV_per_atom": 0, "magnetic_order": "none"}, "notes_on_the_results": {"notes": ["The conductivity would be 7% higher without four-phonon scattering, and unchanged in the relaxation-time approximation.", "Our own correction for the longest sound waves, which phono3py's mesh samples poorly, gives 14% of the conductivity.", "Tunnelling isn't calculated again for the mean values without four-phonon scattering, with one isotope of each element and in grains, but is held at 0.37 W/(m K).", "By the fitted force constants, the lowest optical mode at Γ is 81 cm⁻¹, with 79% of its kinetic energy on La and 13% on Rh; and the lowest mode of the waves that double the cell, at q = (0, 1/2, 0), is 54 cm⁻¹, moving the atoms mostly along c, with 55% of its kinetic energy on La, 30% on Rh and 15% on O.", "A separate calculation of its harmonic spectrum, by frozen waves, found no imaginary mode at its own wavevectors.", "The remaining notes are on the crystal's structure and ground state.", "Learned potentials relaxed some other structures of this formula and put them higher, and DFT didn't calculate them, so one may still be lower.", "In our tests on compounds of Rh, Ir, Pd, Pt or Au with oxygen or a halogen, so narrow a gap in r²SCAN was typically 45 to 65% narrower than HSE06's, which may itself be too wide."]}, "run_times": {"this_property": ["Drawing of randomly displaced supercells: 5 s on 4 vCPUs (AMD EPYC).", "r²SCAN single point, 74 runs: from 11 s (60 atoms, 6 k-points) to 50 s (100 atoms, 12 k-points) on 16 vCPUs (AMD EPYC), summing to 29 min.", "r²SCAN DFPT permittivity and Born charges with their ground state (20 atoms, 96 k-points, further k-points of its own for the field's response): 54 s on 16 vCPUs (AMD EPYC).", "phono3py and FourPhonon, phonon Boltzmann transport with three-phonon scattering and randomly sampled four-phonon processes, after a fit of force constants to given forces (20 atoms, 315 three-phonon q-points): 4.0 min on 16 vCPUs (Intel Xeon).", "Together these used 9.0 vCPU-hours."]}}